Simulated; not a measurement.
{"material": "amorphous Al₅₁B₄₉ oxide", "nominal_atomic_percent": {"Al": 20.4, "B": 19.6, "O": 60.0}, "how_its_cells_were_made": "The learned potential PET-MAD-S 1.6 cooled 6 melts of about 100 atoms (starting temperature 3200 to 3500 K) at 88 to 96 K/ps, with its pressure corrected to DFT's, to 45% of their starting temperature, and then to 300 K in a few ps. VASP, in r²SCAN+rVV10 without spin, then relaxed each glass's atoms and volume at 0 K. Springs kept the hot anions from pairing. So fast a quench leaves more disorder than a real glass has, and the composition may really crystallise or unmix.", "cell": "Number 1 of 6. One cell's values scatter about the glass's.", "atoms_in_the_cell": {"Al": 20, "B": 20, "O": 60}, "structure": {"method": "A learned potential's quench, last relaxed in r²SCAN+rVV10 by our DFT code.", "cubic_cell_side_angstrom": 10.316, "positions_angstrom": {"Al": [[1.03, 8.5, 0.61], [9.79, 3.44, 6.95], [0.45, 4.98, 4.61], [2.13, 9.61, 8.64], [8.73, 1.16, 1.36], [4.03, 9.25, 6.18], [3.37, 4.61, 8.16], [7.29, 6.74, 10.0], [3.05, 6.23, 5.2], [1.16, 8.18, 6.31], [9.84, 7.92, 3.39], [6.83, 2.31, 5.85], [8.87, 8.91, 6.07], [8.4, 4.95, 3.23], [2.85, 4.69, 2.42], [5.38, 9.3, 8.67], [2.03, 2.49, 6.29], [7.33, 4.9, 6.24], [6.64, 8.69, 3.79], [5.96, 0.46, 0.88]], "B": [[9.89, 6.43, 6.53], [0.69, 5.62, 0.56], [3.57, 2.33, 1.22], [4.82, 6.44, 1.39], [5.62, 3.8, 9.46], [6.93, 3.32, 1.2], [0.51, 0.72, 9.89], [2.5, 2.29, 9.19], [5.87, 6.02, 4.13], [3.88, 8.58, 0.57], [9.21, 4.79, 9.42], [5.19, 0.27, 3.81], [8.84, 2.36, 3.77], [8.17, 8.67, 1.38], [6.23, 7.4, 7.45], [3.82, 1.91, 4.87], [1.64, 6.74, 8.91], [0.09, 0.47, 6.95], [4.54, 4.33, 5.6], [6.15, 1.52, 8.26]], "O": [[3.08, 2.83, 10.26], [9.13, 0.1, 6.87], [6.15, 1.13, 6.94], [3.82, 7.48, 1.32], [2.67, 9.05, 0.07], [4.39, 5.34, 2.02], [7.43, 8.69, 5.3], [4.93, 9.61, 4.71], [9.71, 6.13, 3.55], [7.15, 1.95, 1.14], [10.27, 8.64, 4.95], [3.59, 3.22, 5.24], [0.43, 9.67, 9.71], [8.5, 7.7, 0.53], [7.09, 5.35, 4.38], [3.64, 5.13, 6.52], [5.3, 8.33, 7.05], [6.53, 6.28, 6.85], [9.97, 1.5, 0.18], [0.87, 6.37, 5.97], [8.0, 5.36, 9.19], [1.73, 1.12, 9.25], [4.83, 4.78, 8.98], [2.03, 5.5, 8.69], [0.56, 8.53, 2.19], [2.86, 7.98, 5.62], [7.71, 4.12, 1.93], [5.96, 10.13, 2.76], [4.89, 1.58, 4.08], [0.43, 1.8, 6.96], [9.59, 7.61, 7.13], [6.08, 2.82, 8.6], [2.12, 5.33, 3.97], [5.78, 3.81, 5.98], [3.74, 9.87, 7.9], [6.17, 0.52, 9.21], [8.08, 3.27, 6.63], [9.43, 1.55, 2.88], [6.01, 6.62, 0.81], [8.19, 8.44, 2.77], [4.68, 5.44, 4.6], [5.03, 9.19, 0.15], [9.83, 5.04, 0.34], [1.15, 9.87, 7.04], [9.41, 3.68, 3.99], [0.91, 3.8, 5.87], [6.65, 7.84, 8.71], [1.61, 5.27, 1.4], [7.83, 9.96, 0.97], [7.68, 2.0, 4.37], [3.07, 2.96, 2.31], [9.9, 4.0, 8.57], [9.12, 5.37, 6.23], [5.78, 7.2, 3.56], [2.73, 2.9, 7.95], [5.93, 3.83, 0.45], [1.85, 7.83, 8.13], [0.91, 6.91, 10.12], [2.92, 1.09, 5.49], [4.44, 1.32, 1.15]]}}, "density": {"method": "The volume that VASP's r²SCAN+rVV10 gave after the learned potential's quench.", "known_error": "It was 4% from the measured density (root mean square) in 45 oxide glasses and dense films.", "g_per_cm3": 2.6}, "thermal_conductivity": {"method": "Calculated by the harmonic theory of Allen and Feldman, in r²SCAN+rVV10 without spin, by our plane-wave PAW DFT code. That relaxed the cell's atoms again at its volume, to 0.003 eV/Å, and found its force constants by perturbation theory, at 500 eV and Γ. They were interpolated to 4×4×4 wavevectors, with the long-ranged forces of the Born charges. A mode's diffusivity sums its couplings to the others by the heat flux, and we gave that sum's delta function a Gaussian's standard deviation of 1.7 meV, which is four spacings of the lower half of the modes. The modes have Bose–Einstein statistics, and the structure is frozen at every temperature. Anharmonicity, the long free paths of sound waves, any electrons' heat and a film's interfaces are left out.", "known_error": "It usually reads low, and it failed its check on films. For about 55 bulk oxide glasses at room temperature, it gave a median 0.8 of the measured value, and 0.65 to 1.1 for eight in ten. About a quarter of those were measured as diffusivities, which we multiplied by our own heat capacities. For 19 oxide and nitride films the median was 0.8 too, but that range was 0.5 to 1.6, and it predicted the changes between one laboratory's films no better than assuming none. In–Zn and In–Ga–Zn oxides read 0.45 to 0.75, and no oxide of Hf or Zr could be checked. Other temperatures are nearly unchecked, and the cold values can be much lower still, as Si₃N₄'s was at 100 K.", "at_300_k_w_per_m_k": 0.928, "along_x_y_and_z_at_300_k_w_per_m_k": [0.997, 0.958, 0.828], "by_temperature_w_per_m_k": {"100 K": 0.425, "150 K": 0.612, "200 K": 0.749, "250 K": 0.851, "300 K": 0.928, "400 K": 1.03, "500 K": 1.1, "600 K": 1.14}}, "dielectric_response": {"method": "Perturbation theory in r²SCAN+rVV10 by our DFT code, on a shifted 2×2×2 mesh, with the ions' part from the harmonic modes at Γ. One soft mode can dominate that part in a cell.", "known_error": "These weren't themselves checked against measurements. In 356 oxide cells both constants were a median 2% above those of a method in VASP, whose static constant erred by about 25% against measured oxides. That one was 1.6 to 1.8 times too high for five of nine films with much La or Zr, and only 0.4 to 0.6 of the four highest measured constants, those of Nb₂O₅, SrTa₂O₆, LaLuO₃ and a bismuth borate.", "electronic_dielectric_constant": 2.53, "static_dielectric_constant": 6.82, "mean_born_charges_e": {"Al": 2.83, "B": 2.2, "O": -1.67}}, "run_times": ["r²SCAN+rVV10 relaxation, perturbation theory with a field and Allen–Feldman sums in our DFT code (100 atoms): 381 s on 16 vCPUs (AMD EPYC)."]}